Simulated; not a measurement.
{"formula": "Ti2MoC2", "space_group": "C2/m", "property": "surface energy and work function", "of": {"face": "(0 1 0)", "termination": "Ti2MoC2, with Ti2MoC2 at 2.18 Å beneath it as cut"}, "method": {"name": "r²SCAN on a slab", "program": "dft", "known_error": "In our r²SCAN tests, work functions were 0.2 eV too low on average and up to 0.7 (37 faces of 16 crystals), and five elements' mean surface energies within 21% of measurement; compounds' are untested."}, "notes": ["The surface stress is rough: in our test on one face of a metal, it went from 0.8 to 1.9 N/m with the mesh and the thickness.", "The cut breaks 22.1 Ti–Mo (3.03 to 3.07 Å), 18.4 Ti–Ti (3.00 to 3.05 Å), 14.7 Ti–C (2.18 Å) and 3.7 Mo–Mo (3.20 Å) bonds per nm², for the two new faces together.", "The slab is bare and stoichiometric. A learned potential (PET-OMat) chose its cut and starting positions, from which r²SCAN relaxed it. A reconstruction may have been missed, and no other thickness was tried."], "structure": {"cell": {"a": 9.547, "b": 4.356, "c": 6.036, "beta": 109.54}, "sites": [["Ti", "4i", 0.0064, 0, 0.2423], ["Ti", "4i", 0.3356, 0, 0.9222], ["Mo", "4i", 0.3424, 0, 0.4125], ["C", "4i", 0.1661, 0, 0.0844], ["C", "4i", 0.4996, 0, 0.2508]], "relaxed_in": "r²SCAN", "starting_structure": "a calculated one from the Alexandria database", "slab": {"atoms": 50, "thickness_A": 10.9, "surface_cell": {"a": 6.04, "b": 9.55, "gamma": 70.5}}}, "values": {"surface_energy_J_per_m2": 1.93, "work_function_eV": 3.94, "tensile_surface_stress_averaged_over_directions_N_per_m": 2.0, "outer_atoms_move_out_from_slab_middle_A": {"Ti": -0.11, "Mo": -0.2, "C": 0.06}}, "ground_state": {"method": "r²SCAN", "program": "dft", "energy_above_hull_meV_per_atom": 126, "magnetic_order": "none"}, "run_times": {"this_property": ["The learned potential PET-OMat, first guess at the structure, which DFT may not use (10 atoms): 12 s on 4 vCPUs (Intel Xeon).", "The learned potential PET-OMat, screening and relaxations of candidate slabs, 3 runs (at most 112 atoms): from 51 s (1 face) to 2.5 min (15 faces) on 16 vCPUs, summing to 4.7 min.", "r²SCAN relaxation in a fixed cell, 3 runs (cell with vacuum): from 46 s (50 atoms, 24 k-points, 8 steps) to 55 s (30 atoms, 81 k-points, 6 steps) on 16 vCPUs, summing to 2.5 min.", "r²SCAN single point, 2 runs: 3 s (30 atoms, 169 k-points, cell with vacuum) and 3 s (10 atoms, 2,015 k-points) on one H100 GPU.", "r²SCAN single point, 2 runs (10 atoms): 40 s (1,620 k-points) and 1.7 min (2,704 k-points) on 4 vCPUs (Intel Xeon 6975P-C).", "r²SCAN single point, 2 runs (50 atoms, cell with vacuum): 44 s (54 k-points) and 52 s (65 k-points) on 16 vCPUs (AMD EPYC).", "Together these used 2.5 vCPU-hours and 7 s of an H100.", "These runs were for 3 cuts of its faces together."]}}